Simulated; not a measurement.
{"formula": "Sc4SiN2S", "space_group": "P-6m2", "property": "orbital make-up of the electronic states", "method": {"name": "r²SCAN, with Löwdin's projections of the states", "program": "our DFT code", "known_error": "In our tests on 61 crystals, our DFT code and VASP agreed within 0.05 eV on a centre and 1 point on a share nine times in ten, but another choice of orbitals often changes a share by 10 to 60% of itself, and typically moves a centre by 0.1 eV, or by 0.3 for an early metal's d and 0.7 for a metal's p."}, "notes": ["Our DFT code projects the states on free atoms' orbitals, made orthogonal by Löwdin's method, and our own script averages over energy, so counts and shares are approximate.", "A shell's centre is the mean energy of the middle 80% of its filled states, over all its element's atoms, and its marks are the means around their 10% and 90% points. Its count includes its share of the bonds, so a formally empty shell has one too.", "What a shell has below the lowest energy that is counted, as in the 2s bands of N, O and F, is left out, so its count can be short.", "Energies are from the Fermi level, and states are counted down to −12 eV. A shell may have gaps between its marks, so its centre is a mean and needn't be a level. Weight in a distant band can pull a mark far out, and the centre too.", "Densities of states are of both spins, and are converged to about 5%, except beside narrow peaks and in dips. Those at the Fermi level are averaged over about 0.1 eV, so beside a steep edge they take in its tail.", "The rest of the states lies in shells that aren't named, such as most elements' outer s, or in no orbital, as between the atoms. Most metals' empty p shells aren't projected on, so their neighbours' counts and shares take in part of that weight.", "The d shell of Sc is wide enough to take in part of the neighbours' states, so its weight in the filled states and at the Fermi level can be too high."], "structure": {"cell": {"a": 3.297, "c": 12.521}, "sites": [["Sc", "2g", 0, 0, 0.3589], ["Sc", "2h", "1/3", "2/3", 0.1658], ["Si", "1a", 0, 0, 0], ["N", "2i", "2/3", "1/3", 0.2651], ["S", "1d", "1/3", "2/3", 0.5]], "relaxed_in": "r²SCAN", "starting_structure": "a calculated one from the Open Quantum Materials Database"}, "values": {"filled_shells": {"Sc 3d": {"electrons_per_atom": 1.7, "centre_eV": -3.15, "lower_mark_eV": -5.8, "upper_mark_eV": -0.4}, "Si 3p": {"electrons_per_atom": 3.0, "centre_eV": -2.51, "lower_mark_eV": -5.5, "upper_mark_eV": -1.1}, "N 2p": {"electrons_per_atom": 4.2, "centre_eV": -4.23, "lower_mark_eV": -5.3, "upper_mark_eV": -3.5}, "S 3p": {"electrons_per_atom": 4.8, "centre_eV": -4.85, "lower_mark_eV": -6.5, "upper_mark_eV": -2.9}}, "states_at_the_fermi_level_per_eV_per_atom": 0.28, "mean_states_per_eV_per_atom_in_ranges_from_the_fermi_level": {"−1.5 to 0 eV": 0.2, "−0.3 to 0 eV": 0.28, "0 to 0.3 eV": 0.32, "0 to 1.5 eV": 0.43}, "shares_at_the_fermi_level_percent": {"Sc 3d": 85, "Si 3p": 6, "N 2p": 2, "S 3p": 1, "the rest": 5}, "states_at_the_fermi_level_per_eV_per_atom_of_its_element": {"Sc 3d": 0.48, "Si 3p": 0.15, "N 2p": 0.022, "S 3p": 0.029}}, "ground_state": {"method": "r²SCAN", "program": "our DFT code", "energy_above_hull_meV_per_atom": 117, "magnetic_order": "none"}, "notes_on_the_results": {"notes": ["Within 1.5 eV of the Fermi level the density of states, per eV and atom and averaged over about 0.1 eV, is highest (0.62) at +1.35 eV. Within 1.5 eV of the Fermi level it is lowest (0.079) at the lower end of that range."]}, "run_times": {"this_property": ["Our DFT code, r²SCAN single point with density of states (8 atoms, 432 k-points, 3,174-point k-mesh for the density of states): 76 s on 4 vCPUs (Intel Xeon)."]}}